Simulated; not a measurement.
{"property": "capture of carriers at a defect's level", "host": "wurtzite AlN", "formula": "AlN", "space_group": "P6_3mc", "defect": "Li on a site of Al next to Li on a site of Al", "symbol": "Li_Al–Li_Al", "level": "(-2/-3)", "series": ["Capture at the levels of Li_Al–Li_Al in wurtzite AlN", "Capture at the (-2/-3) level of Li_Al in wurtzite AlN, alone and with a neighbouring defect"], "method": "Every value is calculated by DFT, and not measured, in our plane-wave PAW DFT code. Each is under its method's name: the screened hybrid HSE06; DD-r²SCAN, which is r²SCAN with a share of 1/ε∞ = 0.236 of unscreened exact exchange; the middle-range hybrid HISS; or plain r²SCAN, whose gap is too narrow. The cell has 160 sites, on r²SCAN's lattice, with one mean-value k-point and smooth cutoffs centred on 480 eV (HSE06 and HISS) and 510 eV (DD-r²SCAN and r²SCAN). Each charge's start came from a search of many sites, shapes and spins in r²SCAN and HSE06, on an earlier build. HSE06 relaxed those starts. To find two states that a downhill path joins, one charge's structure is then given the other charge and relaxed. Each method relaxed both states at those spins, and followed each along the line through the minima, with closed shells kept unpolarised. Lower electronic states were searched for at both minima's structures, and not at the other points. The points take a looser SCF tolerance than the default, which moved a test's energy by under 0.2 meV. Where the carrier leaves its orbital on the defect, the difference of the two curves is extended as a straight line. Levels have Kumagai and Oba's correction (Phys. Rev. B 89, 195205), and count from that method's own band edges. The ions beyond the cell are added, as a second vibration that a point charge displaces, to the relaxation energies, Huang–Rhys factors, light, barriers and cross-sections. Cross-sections follow Alkauskas, Yan and Van de Walle (Phys. Rev. B 90, 075202), on each method's anharmonic curves. All take HSE06's electron–phonon coupling with the bands within 26 meV of the edge, uncorrected for the cell's charge, and a point charge's Sommerfeld factor at HSE06's harmonic mean mass. That analysis is by our own code. There is no spin–orbit coupling, dispersion term, vibrational entropy or narrowing of the gap by vibrations.", "lab_check": {"result": "This kind missed most of the marks that were set before it was compared with measurements. Only its levels passed. The figures are HSE06's, mostly for Si, Ge and GaN, and no gate oxide or silicon nitride was checked.", "levels": "Passed in HSE06 and DD-r²SCAN, and missed in the other two. 55 of 57 were found, and missed by 0.13 eV on average (10% of the gap), and by up to 0.67. DD-r²SCAN's missed by 0.13, HISS's by 0.18 and r²SCAN's by 0.28. Differences within a host missed by 0.14 eV, which is 90% of their mean size, though those over 0.2 eV had the right sign in 93% of pairs. The only three in oxides (Ga₂O₃ and ZnO) were all about 0.4 eV too shallow (34 to 71% of their depth). HSE06's gaps of GaN and AlN are 8% too narrow, and the other hybrids' 5 to 16% too wide. Oxides' gaps may be further off.", "relaxation_energies": "Missed. 20 were too large by 0.17 eV on average (53% of the measured mean), as an offset and not a factor, and the other hybrids' were larger still. In GaN about 0.07 eV of that comes from how the measured ones are defined. Changes within a host were good to 28%, and those over 0.1 eV had the right sign in 96% of pairs. Ten phonon energies were 37% too low, largely as they leave out the ions beyond the cell.", "light": "Missed. All 16 energies were too low, by 0.45 eV on average (17%; DD-r²SCAN's missed by 12% and HISS's by 11%) and by up to 1.3 in ZnO, though changes over 0.2 eV within a host all had the right sign. Ten widths in GaN were within 11% on average, but their order was unreliable.", "cross_sections": "Missed badly. 30 of 44 got a value. The 16 that release under three times their relaxation energy were off by a median factor of 10, and by up to 10⁵. The other 14 were off by a median factor of about 6,000, and by up to 10¹⁰ or more, nearly all too low, as were all 7 at attractive centres.", "barriers": "Missed. The cross-sections' own had a value for only 11, which missed by 0.02 eV on average, or as much as their size. Of the 16 classical barriers on the curves, 8 were under 0.1 eV, and the rest were 0.12 to 2.3 eV. So a high barrier or a small cross-section here doesn't show that the real capture is slow."}, "known_error": "A random sample, of 69 levels of 25 defects, was repeated in HSE06 in a cell about twice as large, at one k-point. In gaps over 2 eV the levels moved by 0.3% of the gap on average, the relaxation energies by 1.5% of their mean and the barriers by 5% of theirs. In narrower gaps those were 1.3%, 7% and 27%, the last mostly in a few cases. Cross-sections typically moved under twofold, but at worst by over 10⁵ (in Ge). By the later, fuller set of those repeats, about one in nine distances between the minima, and one in seven Huang–Rhys factors, moved by 10% or more. Searching 26 crossings in all coordinates changed their barriers by about 20% of their mean, and lowered 5 by over 0.1 eV. In a small cell, VASP's HSE06 repeated 172 sums of the two relaxation energies to 0.3% of their mean in the wider gaps, and to 0.5% in the narrower. In one more it ended in another electronic state, and was 55% higher. A barrier that rests on an extended curve is rough. Searching 61 defects again, with three times the random moves, found a lower state at 7 of their 183 stable charges (4%).", "definitions": "Q is the mass-weighted distance along the straight line from the higher charge's minimum (x = 0) to the lower's (x = 1). A charge's relaxation energy is its energy at the other's structure above its own minimum. Its phonon energy is from the cell's curvature along Q about that minimum, and its Huang–Rhys factor counts the phonons in its relaxation. A barrier on the curves is the least classical energy at which the two states meet, with the carrier at its band's edge. Tunnelling or a crossing off the line can make a real activation energy far lower, and a repulsive centre's field adds to it. Marcus's is (released − λ)²/4λ, for the mean relaxation energy λ, where the two are within twofold. A capture is inverted if it releases more than the final charge's relaxation energy. Light's energies are vertical ones, between the level and that band's edge. They're given where they lie in the gap and both charges keep the carrier on the defect, and don't show that it glows. A width is at half height, for a Gaussian. It takes one vibration along the line for all those in the cell, and so is narrower than they would give wherever soft and stiff ones both take part. A cross-section is for direct capture by many phonons alone, into one final structure, and is the coefficient over √(3kT/m), with the density-of-states mass. It leaves out capture through excited or hydrogen-like states, other vibrations, Auger capture and light, so a real one can be far larger. The carrier is taken to be in its band, though many oxides trap holes by themselves. A host's atom between the sites, with an empty site beside it, has sometimes just swung aside by about 1 Å, with its bonds whole. A small v is a vacancy.", "notes_with_values_in_HSE06_unless_they_name_another_method": ["Some of these results are doubtful; see the notes after them."], "band_gap_eV": {"HSE06": 5.59, "DD-r²SCAN": 6.65, "HISS": 6.62, "r²SCAN": 4.91}, "level_above_valence_band_eV": {"HSE06": 2.18, "DD-r²SCAN": 2.74, "HISS": 2.68, "r²SCAN": 1.7}, "distance_between_the_minima_u½Å": {"HSE06": 1.22, "DD-r²SCAN": 1.25, "HISS": 1.28, "r²SCAN": 1.06}, "longest_move_of_an_atom_Å": {"HSE06": 0.15, "DD-r²SCAN": 0.16, "HISS": 0.17, "r²SCAN": 0.13}, "part_of_each_relaxation_energy_from_ions_beyond_the_cell_eV": 0.2, "states": [{"charge": -2, "net_spin_μB": 2, "structure_in_HSE06": "One Li lies on a 4-fold site of Al, with 4 N at 1.98 to 2.07 Å. One Li lies on a 4-fold site of Al, with 4 N at 1.95 to 2.23 Å. Those two atoms are 3.14 Å apart.", "relaxation_energy_eV": {"HSE06": 0.71, "DD-r²SCAN": 0.89, "HISS": 0.98, "r²SCAN": 0.39}, "phonon_energy_meV": {"HSE06": 58, "DD-r²SCAN": 61, "HISS": 62, "r²SCAN": 54}, "Huang_Rhys_factor": {"HSE06": 10.0, "DD-r²SCAN": 13.0, "HISS": 14.0, "r²SCAN": 5.3}}, {"charge": -3, "net_spin_μB": 1, "structure_in_HSE06": "One Li lies on a 4-fold site of Al, with 4 N at 1.99 to 2.11 Å. One Li lies on a 4-fold site of Al, with 4 N at 1.96 to 2.13 Å. Those two atoms are 3.05 Å apart.", "relaxation_energy_eV": {"HSE06": 0.92, "DD-r²SCAN": 0.99, "HISS": 1.04, "r²SCAN": 0.77}, "phonon_energy_meV": {"HSE06": 67, "DD-r²SCAN": 68, "HISS": 69, "r²SCAN": 68}, "Huang_Rhys_factor": {"HSE06": 13.0, "DD-r²SCAN": 13.0, "HISS": 14.0, "r²SCAN": 10.0}}], "electron_capture": {"reaction": "Li_Al–Li_Al(-2) + e⁻ → Li_Al–Li_Al(-3)", "centre": "repulsive", "energy_released_eV": {"HSE06": 3.42, "DD-r²SCAN": 3.91, "HISS": 3.94, "r²SCAN": 3.21}, "barrier_rests_on_an_extended_curve_in": "HSE06, DD-r²SCAN, HISS and r²SCAN", "Marcus's_barrier_eV": {"HSE06": 2.08, "DD-r²SCAN": 2.34, "HISS": 2.12, "r²SCAN": "over 2.5"}, "emitted_light_eV": {"HSE06": 2.5, "DD-r²SCAN": 2.92, "HISS": 2.9, "r²SCAN": 2.44}, "its_width_at_0_K_eV": {"HSE06": 0.62, "DD-r²SCAN": 0.64, "HISS": 0.65, "r²SCAN": 0.6}, "absorbed_light_that_frees_the_carrier_eV": {"HSE06": 4.13, "DD-r²SCAN": 4.8, "HISS": 4.92, "r²SCAN": 3.6}, "doubts_on_the_cross_section": "In HSE06 the capture releases over three times its relaxation energy, where one vibration gives far too little, and other routes usually take over.", "direct_multiphonon_cross_section_at_300_K_cm²": {"HSE06": "under 1e-24", "DD-r²SCAN": "under 1e-24", "HISS": "under 1e-24", "r²SCAN": "under 1e-24"}, "in_HSE06": {"coupling_eV_per_u½Å": 0.0065, "coupling_taken_at": "Li_Al–Li_Al(-2)", "Sommerfeld_factor_at_300_K": 0.00012}}, "hole_capture": {"reaction": "Li_Al–Li_Al(-3) + h⁺ → Li_Al–Li_Al(-2)", "centre": "attractive", "energy_released_eV": {"HSE06": 2.18, "DD-r²SCAN": 2.74, "HISS": 2.68, "r²SCAN": 1.7}, "barrier_rests_on_an_extended_curve_in": "HSE06, DD-r²SCAN and HISS", "barrier_on_the_curves_eV": {"r²SCAN": "not found, as the level stops moving"}, "Marcus's_barrier_eV": {"HSE06": 0.57, "DD-r²SCAN": 0.86, "HISS": 0.69, "r²SCAN": 0.54}, "emitted_light_eV": {"HSE06": 1.47, "DD-r²SCAN": 1.85, "HISS": 1.7, "r²SCAN": 1.31}, "its_width_at_0_K_eV": {"DD-r²SCAN": 0.56, "HISS": 0.61, "r²SCAN": 0.37}, "absorbed_light_that_frees_the_carrier_eV": {"HSE06": 3.1, "DD-r²SCAN": 3.73, "HISS": 3.72, "r²SCAN": 2.46}, "doubts_on_the_cross_section": "In HSE06 the capture releases over three times its relaxation energy, where one vibration gives far too little, and other routes usually take over. An attractive centre often captures much faster through its hydrogen-like states.", "direct_multiphonon_cross_section_at_300_K_cm²": {"HSE06": 2e-18, "DD-r²SCAN": 7.6e-21, "HISS": 2.4e-19}, "its_range_among_the_hybrids_in_decades": 2.4, "in_HSE06": {"coupling_eV_per_u½Å": 0.018, "coupling_taken_at": "Li_Al–Li_Al(-2)", "Sommerfeld_factor_at_300_K": 47.0, "coefficient_at_300_K_cm³_per_s": 1.8e-11, "cross_section_cm²": {"150 K": 2.4e-18, "450 K": 3.2e-18}, "its_activation_energy_near_300_K_eV": 0.01}}, "agreement_between_methods": {"the_level_lies": {"in the gap's lower half": "HSE06, DD-r²SCAN, HISS and r²SCAN"}, "the_lower_barrier_on_the_curves_is": {"the hole's": "HSE06, DD-r²SCAN and HISS"}, "the_electron's_capture_is": {"inverted": "HSE06, DD-r²SCAN, HISS and r²SCAN"}, "the_hole's_capture_is": {"inverted": "HSE06, DD-r²SCAN, HISS and r²SCAN"}, "range_of_λ_among_the_hybrids_as_percent_of_its_mean": 21}, "atoms_in_HSE06": {"orbital_that_takes_the_carrier": "By Löwdin's projections at x = 0.5 and one k-point, which can make like atoms differ, it has 66% on N7 (mostly p), and 2% on the half of the atoms that is furthest from the defect.", "bonds_and_near_distances_that_change_most_Å_from_-2_to_-3": ["N7–Li2 2.229 → 1.963", "N5–Li2 2.030 → 2.131", "Al3–N7 1.900 → 1.815", "N7–Al2 1.901 → 1.826", "Al1–N7 1.900 → 1.825", "N1–Li2 1.954 → 2.024"], "columns": "atom | place at x = 0, in Å from the defect's middle | move to x = 1, in Å | moments at x = 0 and 1, in μB | Bader charges likewise", "nearest_atoms": ["Li1 | 0.84 0.49 1.23 | -0.02 -0.01 -0.04 | 0.02 0.01 | 0.87 0.87", "Li2 | -0.84 -0.49 -1.23 | 0.12 0.07 -0.05 | 0.04 0.02 | 0.87 0.87", "N1 | -0.77 -2.35 -1.82 | -0.01 -0.01 0.00 | 0.03 0.02 | -2.43 -2.44", "N2 | -2.42 0.51 -1.82 | -0.01 0.00 0.00 | 0.04 0.02 | -2.43 -2.44", "N3 | 2.44 -0.53 0.66 | 0.01 0.00 -0.01 | 0.00 0.00 | -2.45 -2.45", "N4 | 0.77 2.39 0.66 | 0.01 0.00 -0.01 | 0.00 0.00 | -2.45 -2.45", "N5 | -0.89 -0.51 0.80 | 0.00 0.00 0.04 | 0.72 0.70 | -1.74 -1.76", "N6 | 0.75 0.44 3.30 | 0.00 0.00 0.01 | 0.05 0.05 | -2.41 -2.42", "N7 | 1.00 0.58 -1.89 | -0.09 -0.05 0.04 | 0.69 0.00 | -1.81 -2.45", "Al1 | 2.38 -0.50 -1.15 | -0.07 0.06 -0.03 | 0.03 0.00 | 2.48 2.48", "Al2 | 0.76 2.32 -1.15 | 0.02 -0.09 -0.03 | 0.03 0.00 | 2.48 2.48", "Al3 | 0.78 0.45 -3.77 | 0.01 0.01 0.12 | 0.03 0.00 | 2.48 2.48", "N8 | 3.89 0.45 -1.82 | 0.02 0.00 0.01 | 0.04 0.00 | -2.46 -2.49"]}, "curves_in_HSE06": {"columns": "x | Q in u½Å | the cell's energy in eV above its own minimum, of Li_Al–Li_Al(-2) | of Li_Al–Li_Al(-3). Brackets mark a point that the curve leaves out, as one charge's electrons are changing their state there or before it, and a dash one that wasn't obtained.", "points": ["-2.14 | -2.60 | 2.586 | –", "-1.55 | -1.88 | 1.390 | –", "-1.00 | -1.22 | 0.594 | (2.120)", "-0.48 | -0.59 | 0.140 | 1.526", "0.00 | 0.00 | 0.000 | 0.722", "0.25 | 0.30 | 0.038 | 0.415", "0.50 | 0.61 | 0.150 | 0.188", "0.75 | 0.91 | 0.329 | 0.048", "1.00 | 1.22 | (0.508) | 0.000", "1.43 | 1.74 | (0.688) | 0.152", "1.84 | 2.24 | – | 0.620", "2.25 | 2.73 | – | 1.425", "2.64 | 3.21 | – | 2.635"]}, "host_crystal": {"primitive_cell_Å": ["3.1071 0.0000 0.0000", "-1.5536 2.6908 0.0000", "0.0000 0.0000 4.9789"], "supercell_matrix": [[-4, 0, 0], [1, -2, 2], [2, 5, 0]], "nearest_image_Å": 12.4, "means_over_directions_in_r²SCAN": {"optical_permittivity": 4.24, "static_permittivity": 8.23, "mean_longitudinal_optical_phonon_meV": 113}, "masses_of_one_band_and_valley_in_HSE06": {"electron": {"density_of_states": 0.3, "harmonic_mean": 0.3}, "hole": {"density_of_states": 1.6, "harmonic_mean": 0.64}}}, "notes_on_the_results": {"notes_with_values_in_HSE06_unless_they_name_another_method": ["In the search for starts this pair at -2 and -3 lay above its separated parts at every Fermi level, so there it isn't bound, and would last only while they can't move.", "In HSE06 the carrier changes its orbital on the defect between the minima. The curves keep to one orbital, so barriers beyond that change are less sure.", "In r²SCAN the level stops moving along the line before it reaches the valence band. An excited state, which an extended curve may follow, or other motions could still take it there, so this doesn't show that holes are captured slowly.", "In r²SCAN the carrier moves to other atoms on the way to the valence band, and the curves follow it. Its first orbital might still reach the band."]}, "run_times": ["HSE06 relaxation and search for lower electronic states in our DFT code, 3 runs (160 atoms): 18 to 24 s each on one H100.", "HSE06 in our DFT code: both charges' relaxations, the points of both curves, and the searches for lower electronic states (160 atoms): 155 s on one H100.", "HSE06 relaxation of the perfect supercell, and band edges in the primitive cell, in our DFT code (160 atoms): 16 s on one H200.", "HSE06 electron–phonon couplings with the band edges in our DFT code (160 atoms): 107 s on one H100.", "DD-r²SCAN in our DFT code: both charges' relaxations, the points of both curves, and the searches for lower electronic states (160 atoms): 212 s on one H100.", "DD-r²SCAN relaxation of the perfect supercell, and band edges in the primitive cell, in our DFT code (160 atoms): 17 s on one H200.", "HISS in our DFT code: both charges' relaxations, the points of both curves, and the searches for lower electronic states (160 atoms): 232 s on one H100.", "HISS relaxation of the perfect supercell, and band edges in the primitive cell, in our DFT code (160 atoms): 34 s on one H200.", "r²SCAN in our DFT code: both charges' relaxations, the points of both curves, and the searches for lower electronic states (160 atoms): 644 s on 32 vCPUs (AMD EPYC 9755).", "r²SCAN relaxation of the perfect supercell, and band edges in the primitive cell, in our DFT code (160 atoms): 12 s on one H200."]}